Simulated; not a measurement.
{"formula": "Mn3Fe2", "space_group": "R-3m", "property": "altermagnetism and spin splitting", "method": {"name": "r²SCAN", "program": "dft", "known_error": "Its classing of a given order agreed with a second analysis for all 137 antiferromagnets in our tests, so it is as sure as the calculated order and structure."}, "notes": ["The remaining notes are on the crystal's structure and ground state.", "r²SCAN puts the magnetic metals Cr, Fe and Co too low in energy beside many of their compounds, so one that has been made can seem unstable, most of all where that element is among its competing phases.", "r²SCAN can give a metal moments that are too large, or that the real one lacks, and can choose the wrong order.", "r²SCAN's large moments on Mn made several metals' volumes over 5% too large in our tests."], "caution": "The crystal's structure or ground state is in some doubt; see the notes after the results.", "structure": {"cell": {"a": 2.695, "c": 32.23}, "sites": [["Mn", "3a", 0, 0, 0], ["Mn", "6c", 0, 0, 0.1997], ["Fe", "6c", 0, 0, 0.401]], "relaxed_in": "r²SCAN", "starting_structure": "a calculated one from the Alexandria database"}, "values": {"is_altermagnet": false, "largest_spin_moment_within_a_sphere_μB": 3.6}, "ground_state": {"method": "r²SCAN", "program": "dft", "energy_above_hull_meV_per_atom": 157, "magnetic_order": "antiferromagnetic", "kind_of_order_is_decided_in_this_method": false}, "notes_on_the_results": {"notes": ["In the calculated order, spins are opposed in all of the Mn2–Mn2 pairs at 2.64 Å and in none of the Fe–Mn1 pairs at 2.68 Å. An element's sites are numbered as they come in the structure. The real crystal's pattern can be another.", "It isn't an altermagnet, since a translation takes one spin's atoms to the other's, which makes the two spins' bands the same at every k-point. None of the orders that were searched is one.", "The remaining notes are on the crystal's structure and ground state.", "Another structure of this formula, one built by analogy with a form of Re₃Fe₂, in space group P4_132, lies 51 meV per atom below the crystal.", "The magnetic order is undecided, since the lowest states are too close to rank with confidence."]}}